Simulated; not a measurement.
{"formula": "Ni2RuCu", "space_group": "P4/mmm", "property": "Mössbauer parameters", "of": {"nucleus": "99Ru"}, "method": {"name": "r²SCAN", "program": "dft", "known_error": "In our tests its isomer shifts missed 11 measured ones by 0.06 mm/s on average, of a range of 1.9."}, "notes": ["The parameters are for atoms at rest. Velocities are for the γ ray of 89.4 keV. The coupling is eQVzz, for the excited level's tabulated quadrupole moment Q of +231 mb (Stone, IAEA, INDC(NDS)-0833, 2021).", "The hyperfine field rests on the calculated magnetic order, leaves out its orbital and dipolar parts, which can be as large, and isn't given as a value. In our tests on two oxides, with parallel spins, it was 0.9 and 2.9 times the measured one.", "The isomer shift is against Ru metal, from the density at the nucleus by a straight line that is fitted to the measured shifts of 11 sites. Four of those are complex ions, which we calculated in salts of our own choice. We haven't compared this nucleus's calculated couplings with measured ones.", "The gradients are those of the magnetic state, whose order, uneven filling of the orbitals or slight distortion can give a site a gradient or an asymmetry that the structure's symmetry forbids."], "caution": "Some of these results are doubtful; see the notes after them.", "structure": {"cell": {"a": 2.563, "c": 7.02}, "sites": [["Ni", "2g", 0, 0, 0.2549], ["Ru", "1c", 0.5, 0.5, 0], ["Cu", "1d", 0.5, 0.5, 0.5]], "relaxed_in": "r²SCAN", "starting_structure": "a calculated one from the Alexandria database"}, "values": {"sites": {"Ru": {"isomer_shift_mm_per_s": 0.05, "quadrupole_coupling_mm_per_s": -0.1, "Vzz_1e21_V_per_m2": -1.3, "asymmetry": 0, "Vzz_axis": "along c", "contact_hyperfine_field_T": null}}}, "ground_state": {"method": "r²SCAN", "program": "dft", "energy_above_hull_meV_per_atom": 101, "magnetic_order": "ferromagnetic", "kind_of_order_is_decided_in_this_method": false}, "notes_on_the_results": {"notes": ["At Ru, a coarser mesh of k-points changes the quadrupole coupling by 0.01 mm/s.", "At Ru the calculation gives a contact hyperfine field of −15.2 T, counted as positive along the crystal's net spin moment.", "By Löwdin's projections, Ru's d orbitals hold 7.31 electrons, and dxy + dx²−y² − (dxz + dyz)/2 − dz² is −0.05, with z along the axis of Vzz. These counts move charge from anions to cations, so they compare only between sites with like neighbours, and to about 0.03 electron. A positive imbalance makes Vzz more positive, but uneven p orbitals, which aren't counted, often outweigh it.", "The remaining notes are on the crystal's structure and ground state.", "The magnetic order is undecided, since the lowest states are too close to rank with confidence. DFT often gives a metal weak moments that the real one lacks, so this one's may not be real.", "The ground state leaves out spin–orbit coupling, which is strong on Ru, and can change or remove the moments, and with them the order and any gap."]}, "run_times": {"this_property": ["r²SCAN single point with electric field gradients, 2 runs (4 atoms, spin-polarised): 32 s (8,192 k-points) and 68 s (21,142 k-points) on 16 vCPUs (AMD EPYC).", "r²SCAN single point (4 atoms, 4,704 k-points, spin-polarised): 66 s on 4 vCPUs (AMD EPYC).", "Together these used 31 vCPU-minutes."]}}